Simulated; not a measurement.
{"formula": "Ru2Ga3", "space_group": "I4/mmm", "property": "relaxed structure and formation energy", "method": {"name": "r²SCAN", "program": "dft", "known_error": "On alloys and other crystals with few anions or none in our tests, it missed measured formation enthalpies by 0.05 eV per atom and volumes by 1.5% on average. Its competing phases and elements may have used any of our builds. Put on one zero, their energies agreed within 0.13 meV per atom in nine of ten, but about one magnetic run in fifty ended in another state."}, "notes": ["A learned potential took the relaxation's first steps, and DFT finished it. No distortion of lower symmetry was looked for, except any that an order of spins or orbitals brings, so the crystal may be unstable against one.", "The hull is built from a list of measured and predicted phases of these elements, in the same method. Most of those were relaxed by a learned potential and then loosely by DFT, which in a few left the potential's cell as it was.", "In our tests the cohesive energies of 22 transition metals missed by 0.4 eV per atom on average, and a compound carries its elements' errors in proportion.", "The states at the Fermi level are averaged over about 0.1 eV.", "A label such as Ga1 counts that element's sites, in the structure's order.", "The formation energy is relative to hcp Ru and α-Ga.", "Our list of phases has no other structure of this formula, so none was compared."], "structure": {"cell": {"a": 3.111, "c": 14.242}, "sites": [["Ru", "4e", 0, 0, 0.3948], ["Ga", "2a", 0, 0, 0], ["Ga", "4e", 0, 0, 0.1965]], "relaxed_in": "r²SCAN", "before_relaxation": {"source": "a guess, made by putting other elements into another crystal's structure, and relaxing or resizing it with learned potentials", "space_group": "I4/mmm", "cell": {"a": 3.109, "c": 14.29}, "sites": [["Ru", "4e", 0, 0, 0.3941], ["Ga", "2a", 0, 0, 0], ["Ga", "4e", 0, 0, 0.1962]]}}, "values": {"formation_energy_eV_per_atom": -0.345, "energy_above_hull_meV_per_atom": 50, "cohesive_energy_eV_per_atom": 4.57, "band_gap_eV": 0.0, "states_at_fermi_level_per_eV_per_atom": 0.38, "unenhanced_sommerfeld_coefficient_mJ_per_K2_per_mol_of_atoms": 0.89, "density_g_per_cm3": 9.91, "volume_Å3_per_atom": 13.78, "magnetic_order": "none", "dimensions_of_bonding": 3, "is_polar": false, "nearest_neighbours_Å": {"Ru–Ga": 2.56}, "neighbours": {"Ru": "9 Ga (4 at 2.56, 4 at 2.66 and 1 at 2.83 Å) and 5 Ru (1 at 3.00 and 4 at 3.11 Å)", "Ga1": "8 Ru at 2.66 Å and 6 Ga (2 at 2.80 and 4 at 3.11 Å)", "Ga2": "5 Ru (4 at 2.56 and 1 at 2.83 Å) and 5 Ga (4 at 2.68 and 1 at 2.80 Å)"}, "lowest_mixture_of_other_formulas": [{"formula": "RuGa2", "space_group": "Fddd", "share_of_atoms": 0.9, "formation_energy_eV_per_atom": -0.439, "structure_is_from": "the Materials Project"}, {"formula": "Ru", "share_of_atoms": 0.1}], "energy_above_that_mixture_meV_per_atom": 50}, "notes_on_the_results": {"notes": ["The relaxed crystal is itself among the listed phases, one built by analogy with a form of Ru₂Al₃.", "No lower state came from starting with parallel spins."]}, "run_times": {"relaxation_and_ground_state": ["The learned potential PET-MAD, first guess at the structure, which DFT may not use (5 atoms): 16 s on 4 vCPUs (AMD EPYC).", "r²SCAN single point, 5 runs (5 atoms): from 7 s (512 k-points, light settings) to 13 s (1,600 k-points) on 4 vCPUs (Intel Xeon), summing to 49 s.", "r²SCAN relaxation (5 atoms, 576 k-points, 5 steps): 15 s on 4 vCPUs (Intel Xeon).", "r²SCAN single point with band energies (5 atoms, 675 k-points, bands at 283 k-points): 18 s on 4 vCPUs (Intel Xeon).", "Together these used 6.5 vCPU-minutes."]}}